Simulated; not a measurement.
{"step": "CHCHCHCHCCH* → CHCCHCHCCH* + H*", "face": "Mo(111)", "about": "Part of a network of reactions for the thermal atomic layer deposition of Mo on itself. The slab was cut from the crystal at rev-vdW-DF2's lattice (a = 3.149 Å), and is 9.7 Å thick, with its lowest 50% of atoms held. In rev-vdW-DF2 its surface energy is 8% above that of the lowest face that was tried, (110). In rev-vdW-DF2's tests of this slab with Cl, CO and an adatom, a finer k-mesh than the energies' moved an energy of adsorption by up to 0.03 eV (1.5%), a wider cell (where the site was the same) by 0.010 eV (0.6%), and more held layers by 0.06 eV (3.7%), where the percentages are of those energies' mean size.", "method": "Plane-wave PAW DFT in our DFT code. rev-vdW-DF2 made the structures and vibrations, from starts that learned potentials proposed, and r²SCAN+rVV10, optB88-vdW and RPBE are single points on those structures. optB88-vdW is close kin to rev-vdW-DF2, so their agreement shows little, and RPBE has no dispersion, so it binds large fragments too weakly. A star marks what is adsorbed. Each fragment is alone in its cell on a clean face, where a film that grows is crowded and rough. Energies are electronic, with no zero-point energy unless they say so. The slab is Mo84, with its lowest 42 atoms held, in a cell of 1.20 nm² by 25 Å, with a dipole correction. Its k-mesh is 2×2 shifted for structures and 3×3 shifted for energies, which are extrapolated from a Gaussian smearing of 0.2 eV. Each energy had a search for lower electronic states. rev-vdW-DF2's also tested for a magnet, and the other methods have spin only where it found one. Wavenumbers are with the slab held still, so by the reduced mass the stretch of a bond to one of its atoms is too low, by up to about half where that atom is much the lighter. Reactants and products are each at their lowest found, and apart, from runs that aren't among those timed here. Atoms count as bonded within 1.22 times the sum of their covalent radii plus 0.1 Å, and hollows of different stacking aren't told apart.", "search": "The learned potential PET-MAD began 18 scans and 40 guesses with the bonds half made, and refined the lowest, which it also tried at 24 other places. Another learned potential climbed from 32 copies of the lowest tops. DFT tried 1 of the lowest paths, and a lower one may exist. Moves between sites and conformers are taken to be faster than the step. One calculator jumped between all these structures, which is the likely cause of any warning on its trajectory's energy.", "known_errors": ["Against 15 barriers of small molecules on Ru, Rh, Ir and NiAl, derived from measurements (three are those of functionals that match molecular beams, one of them RPBE), the mean absolute error was 0.41 eV (46% of the mean size) in rev-vdW-DF2, 0.50 (55%) in r²SCAN+rVV10, 0.35 (39%) in optB88-vdW and 0.16 (18%) in RPBE. On average rev-vdW-DF2 put the 7 from the gas 0.56 eV (77%) too low, the 5 splittings on the surface 0.29 eV (31%) too low and the 3 recombinations 0.28 eV (22%) too high. In rev-vdW-DF2, 29 differences between them of over 0.2 eV (0.87 on average) were 58% off, and 86% had the right sign. So rev-vdW-DF2 missed our pass mark (0.2 eV and 25%, with differences under 50% off and 85% right in sign). RPBE met it. Trends between faces are barely tested. No measured case had a halogen, a precursor or a large ligand, or was on Mo or a silicide.", "A random 162 steps were searched again on PET-MAD alone, about three times as hard and from another seed. In rev-vdW-DF2 its top was over 0.1 eV lower (about 14% of a typical barrier) in 24, and that much higher in 11. Only 10 of the lower ones were converged saddles that lead to the products, and those were at most 0.5 eV lower.", "As a test of the program alone, VASP made r²SCAN+rVV10 single points on the same structures for 1099 steps of smaller fragments without spin. Its barriers differed from our DFT code's by a mean 0.004 eV (0.6% of their mean size), and by at most 0.03."], "outcome": "The top is a saddle that was converged on DFT's forces, with a negative curvature along its mode. DFT relaxations from its two sides gave the structures before and after it. Those could stop at 0.05 eV/Å, so either may be a shelf and no true minimum.", "top_above_the_reactants_eV": {"rev-vdW-DF2": 0.15, "r²SCAN+rVV10": 0.17, "optB88-vdW": 0.35, "RPBE": 0.44, "range": "0.29 eV, 105% of their mean size (0.20 eV without RPBE)"}, "reaction_energy_eV": {"rev-vdW-DF2": -1.06, "r²SCAN+rVV10": -1.14, "optB88-vdW": -0.9, "RPBE": -0.81, "range": "0.33 eV, 34% of their mean size (0.24 eV without RPBE)", "signs": "agree"}, "rates": {"about": "By transition-state theory, at kT/h over the highest in free energy of the top and the two sides, with no tunnelling, diffusion or count of equivalent paths. Where two fragments meet, a constant is per site, and is to be multiplied by both coverages. The adsorbate's atoms vibrate harmonically on a rigid slab, with imaginary modes and those under 50 cm⁻¹ raised to that, which understates the entropy of what is loosely bound.", "°C": [200, 300, 400], "forward": {"rev-vdW-DF2_zero_point_change_to_the_top_eV": -0.19, "rev-vdW-DF2_prefactor_over_the_top_at_300_°C_per_s": "4.5e+12", "log10_rate_constant_per_s": {"rev-vdW-DF2": [13.0, 13.0, 13.0], "r²SCAN+rVV10": [12.8, 12.8, 12.8], "optB88-vdW": [10.9, 11.2, 11.5], "RPBE": [9.9, 10.4, 10.8], "range": [3.1, 2.6, 2.2], "range_without_RPBE": [2.1, 1.8, 1.5]}}, "backward": {"rev-vdW-DF2_zero_point_change_to_the_top_eV": -0.01, "rev-vdW-DF2_prefactor_over_the_top_at_300_°C_per_s": "7.0e+12", "log10_rate_constant_per_s": {"rev-vdW-DF2": [0.1, 2.4, 3.9], "r²SCAN+rVV10": [-1.0, 1.5, 3.2], "optB88-vdW": [-0.4, 2.0, 3.6], "RPBE": [-0.3, 2.0, 3.6], "range": [1.1, 0.9, 0.7], "range_without_RPBE": [1.1, 0.9, 0.7]}}}, "in_rev-vdW-DF2": {"apart": {"CHCHCHCHCCH*": "C to 4 Mo (×2); C to 1 Mo (×2); C to 2 Mo (×2)", "CHCCHCHCCH*": "C to 4 Mo (×4); C to 1 Mo (×2)", "H*": "H to 2 Mo"}, "along_the_path": {"before": {"eV_against_the_top_on_the_structures_mesh": -0.03, "parting_C8–H9_Å": 1.25, "bonded": "C to 4 Mo (×4); C to 1 Mo (×2); H to 2 Mo"}, "top": {"eV_against_the_top_on_the_structures_mesh": 0.0, "parting_C8–H9_Å": 1.43, "bonded": "C to 4 Mo (×4); C to 1 Mo (×2); H to 2 Mo"}, "after": {"eV_against_the_top_on_the_structures_mesh": -1.06, "parting_C8–H9_Å": 2.9, "bonded": "C to 4 Mo (×4); C to 1 Mo (×2); H to 3 Mo"}}, "at_the_top": {"bonds_to_the_slab_Å": {"C1–Mo(s)": [2.27, 2.27, 2.3, 2.43], "C3–Mo(s)": [2.22, 2.37, 2.43, 2.48], "C4–Mo(s)": [2.3], "C6–Mo(s)": [2.28], "C8–Mo(s)": [2.31, 2.45, 2.46, 2.51], "H9–Mo(s)": [1.92, 1.95], "C10–Mo(s)": [2.27, 2.3, 2.33, 2.46]}, "own_bonds_Å": {"C1–C3": 1.48, "C3–C4": 1.45, "C4–C6": 1.43, "C6–C8": 1.46, "C8–C10": 1.48}, "bader_charge_e": -2.73, "bader_charges_e": {"C1": -0.71, "C3": -0.52, "C4": -0.15, "C6": -0.16, "C8": -0.4, "C10": -0.69}, "work_function_eV": {"clean": 4.27, "with_it": 3.99}, "d_band_centre_of_the_bonded_atoms_when_clean_eV": -0.17, "largest_move_of_a_slab_atom_Å": 0.17, "wavenumbers_cm-1": "679i 206 242 277 305 328 333 377 393 415 498 525 542 633 677 687 729 780 851 935 1043 1062 1066 1088 1135 1160 1312 1320 1334 2576 2648 3035 3064", "structure_Å": "C1 0.00 0.00 0.68; H2 -0.02 0.71 1.57; C3 1.12 -0.96 0.79; C4 2.08 -0.91 1.87; H5 1.96 -0.18 2.68; C6 3.21 -1.79 1.89; H7 3.94 -1.75 2.70; C8 3.30 -2.82 0.86; H9 2.00 -3.39 1.01; C10 4.38 -3.82 0.73; H11 5.06 -3.80 1.63; Mo(s) 0.88 -0.04 -1.45; Mo(s) -1.77 0.39 -0.69; Mo(s) 0.01 2.34 0.03; Mo(s) -0.89 -1.99 0.05; Mo(s) 1.60 -2.56 -0.68; Mo(s) 3.43 -0.45 0.07; Mo(s) 4.20 -2.94 -1.42; Mo(s) 2.53 -4.99 0.03; Mo(s) 5.04 -5.48 -0.68; Mo(s) 6.71 -3.43 0.04"}}, "run_times": ["a search for a fragment's poses with the learned potential PET-MAD (95 atoms): 496 s on 16 vCPUs (Intel Xeon).", "a search for a step's saddles with the learned potential PET-MAD (95 atoms): 471 s on 16 vCPUs (AMD EPYC).", "rev-vdW-DF2 search for a saddle and its ends in our DFT code, with the learned potential PET-MAD choosing the steps (95 atoms): 454 s on 16 vCPUs (AMD EPYC).", "rev-vdW-DF2 relaxation of a slab in our DFT code (84 atoms): 71 s on 16 vCPUs (Intel Xeon).", "rev-vdW-DF2 single point on a slab in our DFT code, with a search for lower electronic states, 3 runs (84 to 95 atoms): 55 to 929 s each on 16 vCPUs (AMD EPYC, Intel Xeon).", "r²SCAN+rVV10 single point on a slab in our DFT code, with a search for lower electronic states, 2 runs (84 to 95 atoms): 183 to 432 s each on 16 vCPUs (AMD EPYC, Intel Xeon).", "optB88-vdW single point on a slab in our DFT code, with a search for lower electronic states, 2 runs (84 to 95 atoms): 81 to 106 s each on 16 vCPUs (AMD EPYC, Intel Xeon).", "RPBE single point on a slab in our DFT code, with a search for lower electronic states, 2 runs (84 to 95 atoms): 67 to 168 s each on 16 vCPUs (AMD EPYC, Intel Xeon).", "searches for saddles and their ends with a learned potential, and not DFT (95 atoms): 26 s on one shared H100.", "rev-vdW-DF2 force constants of an adsorbate by finite differences in our DFT code, 2 runs (95 atoms): 552 to 678 s each on 16 vCPUs (AMD EPYC)."]}